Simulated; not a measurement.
{"formula": "MnZr(BO3)2", "space_group": "R-3", "property": "infrared spectrum", "method": {"name": "r²SCAN+U (U = 1.7 eV on Mn), from the harmonic vibrations at Γ and the Born charges, with those charges from Berry phases, and with the electronic permittivity in HSE06", "program": "dft", "known_error": "In our tests of r²SCAN on 200 measured infrared and Raman lines of 41 crystals, half of the frequencies were within 1.6% and nine in ten within 7%, soft ones worst, but no intensity was compared with a measurement; none of those tests was on a magnet."}, "notes": ["In our tests HSE06's electronic permittivity was 5% below the measured one in MnO, and 7 to 25% below PBEsol+U's in four oxides.", "By symmetry, the optical modes are 4Ag + 4Eg, seen in Raman spectra alone; and 5Au + 5Eu, seen in infrared spectra alone.", "Only a few kinds of bond are examined in naming a mode's motion, so it may also stretch others.", "The magnetic order has less symmetry than the atoms, and the modes are averaged over its domains, so any splitting that it causes is left out.", "The lines are at their harmonic, transverse frequencies. Stability away from Γ wasn't calculated. Intensities are areas, averaged over directions and for a mole of the formula as it's written. A relative one has the largest as 100, and is null where symmetry forbids the line. Brackets give the direction of the field that is absorbed. Only the main shares of the kinetic energy are given.", "The remaining notes are on the crystal's structure and ground state.", "In our tests on oxides of divalent Mn or Ni, the gap in r²SCAN with a U was mostly too narrow, by up to 1.8 eV.", "r²SCAN+U can choose the wrong magnetic order, or give one to a crystal that really has none."], "values": {"infrared_active_lines": 10, "strongest_line_cm-1": 1211, "its_intensity_km_per_mol": 6255, "total_intensity_km_per_mol": 10782, "highest_polar_longitudinal_frequency_cm-1": 1392, "lines": [{"frequency_cm-1": 163, "symmetry": "Eu (⊥ c)", "relative_intensity": 4, "raman_active": false, "kinetic_energy": "O 37%, Mn 35%, Zr 27%"}, {"frequency_cm-1": 180, "symmetry": "Au (∥ c)", "relative_intensity": 6, "raman_active": false, "kinetic_energy": "Mn 47%, O 46%"}, {"frequency_cm-1": 208, "symmetry": "Eu (⊥ c)", "relative_intensity": 7, "raman_active": false, "kinetic_energy": "Mn 42%, O 41%, Zr 16%"}, {"frequency_cm-1": 222, "symmetry": "Eg", "relative_intensity": null, "raman_active": true, "kinetic_energy": "O 88%", "motion": "shifts BO₃ groups"}, {"frequency_cm-1": 257, "symmetry": "Au (∥ c)", "relative_intensity": 0, "raman_active": false, "kinetic_energy": "O 40%, Mn 31%, Zr 29%"}, {"frequency_cm-1": 296, "symmetry": "Ag", "relative_intensity": null, "raman_active": true, "kinetic_energy": "O 86%", "motion": "shifts BO₃ groups"}, {"frequency_cm-1": 314, "symmetry": "Eu (⊥ c)", "relative_intensity": 28, "raman_active": false, "kinetic_energy": "O 72%, Zr 21%", "motion": "stretches Zr–O and Mn–O"}, {"frequency_cm-1": 373, "symmetry": "Au (∥ c)", "relative_intensity": 9, "raman_active": false, "kinetic_energy": "O 58%, Zr 34%", "motion": "stretches Zr–O"}, {"frequency_cm-1": 381, "symmetry": "Eg", "relative_intensity": null, "raman_active": true, "kinetic_energy": "O 96%", "motion": "turns BO₃ groups"}, {"frequency_cm-1": 470, "symmetry": "Ag", "relative_intensity": null, "raman_active": true, "kinetic_energy": "O 77%, B 23%", "motion": "stretches Mn–O and Zr–O"}, {"frequency_cm-1": 622, "symmetry": "Eu (⊥ c)", "relative_intensity": 8, "raman_active": false, "kinetic_energy": "O 90%", "motion": "bends BO₃ groups"}, {"frequency_cm-1": 631, "symmetry": "Eg", "relative_intensity": null, "raman_active": true, "kinetic_energy": "O 91%", "motion": "bends BO₃ groups"}, {"frequency_cm-1": 700, "symmetry": "Au (∥ c)", "relative_intensity": 10, "raman_active": false, "kinetic_energy": "B 79%, O 21%", "motion": "bends BO₃ groups"}, {"frequency_cm-1": 733, "symmetry": "Ag", "relative_intensity": null, "raman_active": true, "kinetic_energy": "B 63%, O 37%", "motion": "bends BO₃ groups"}, {"frequency_cm-1": 940, "symmetry": "Au (∥ c)", "relative_intensity": 1, "raman_active": false, "kinetic_energy": "O 99%", "motion": "stretches B–O symmetrically"}, {"frequency_cm-1": 953, "symmetry": "Ag", "relative_intensity": null, "raman_active": true, "kinetic_energy": "O 100%", "motion": "stretches B–O symmetrically"}, {"frequency_cm-1": 1211, "symmetry": "Eu (⊥ c)", "relative_intensity": 100, "raman_active": false, "kinetic_energy": "B 76%, O 24%", "motion": "stretches B–O antisymmetrically"}, {"frequency_cm-1": 1231, "symmetry": "Eg", "relative_intensity": null, "raman_active": true, "kinetic_energy": "B 76%, O 24%", "motion": "stretches B–O antisymmetrically"}]}, "structure": {"cell": {"a": 4.829, "c": 15.471}, "sites": [["Mn", "3a", 0, 0, 0], ["Zr", "3b", 0, 0, 0.5], ["B", "6c", 0, 0, 0.2487], ["O", "18f", 0.0137, 0.2917, 0.2478]], "relaxed_in": "r²SCAN+U (U = 1.7 eV on Mn)", "starting_structure": "a calculated one from the Open Quantum Materials Database"}, "ground_state": {"method": "r²SCAN+U", "program": "dft", "energy_above_hull_meV_per_atom": 9, "magnetic_order": "antiferromagnetic"}, "notes_on_the_results": {"notes": ["The Born charges, as means over directions and each element's atoms, are 2.59 for Mn, 5.32 for Zr, 2.40 for B and −2.12 for O. A line's dipole needn't follow from the mean Born charges, since their principal values run from 0.85 to 3.17 for B and from −3.18 to −1.11 for O."]}, "run_times": {"this_property": ["r²SCAN+U finite-difference Γ-point phonons with their ground state (20 atoms, 40 k-points, spin-polarised): 4.2 min on 16 vCPUs (AMD EPYC).", "r²SCAN+U single point with Berry-phase polarisation, 31 runs (20 atoms, 60 k-points, spin-polarised): 6 to 45 s each on 16 vCPUs, summing to 6.7 min.", "HSE06 single point (20 atoms, 18 k-points, spin-polarised): 25 s on 16 vCPUs (AMD EPYC).", "HSE06 DFPT permittivity and Born charges with their ground state (20 atoms, 18 k-points, further k-points of its own for the field's response, spin-polarised): 4.6 min on 16 vCPUs (AMD EPYC).", "Together these used 4.3 vCPU-hours."]}}